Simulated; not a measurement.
{"formula": "Bi3SeS3", "space_group": "P2_1/m", "property": "lattice thermal conductivity", "of": {"temperature_K": 300}, "method": {"name": "harmonic phonons by finite displacements in r²SCAN+rVV10", "program": "Our DFT code for the forces and phonopy 4.13 for the interpolation, with our own scripts for the force constants and sums", "known_error": "In our tests of r²SCAN, 11 of 136 crystals with a measured structure had an imaginary mode, and in 7 crystals whose lowest mode was at 20i to 73i cm⁻¹, VASP's lay within 9 cm⁻¹ of it."}, "notes": ["The electrons are smeared by 0.15 eV, which weakens any anomaly that comes from the Fermi surface.", "In a metal an imaginary mode can depend on the functional: in our test on a compound without moments, one of about 70i cm⁻¹ in r²SCAN was a real 75 in PBEsol.", "The k-points can move a metal's low modes far: in our tests a denser mesh raised one by half in one metal, and made a large imaginary one real in another.", "Wavevectors q are in the reciprocal axes of the conventional cell.", "The vibrations are calculated without spin–orbit coupling, which can shift them with such heavy atoms."], "caution": "Some of these results are doubtful; see the notes after them.", "structure": {"cell": {"a": 8.922, "b": 3.893, "c": 11.351, "beta": 89.04}, "sites": [["Bi", "2e", 0.114, 0.25, 0.1417], ["Bi", "2e", 0.6402, 0.25, 0.1425], ["Bi", "2e", 0.6557, 0.25, 0.6092], ["Se", "2e", 0.6222, 0.25, 0.8742], ["S", "2e", 0.1235, 0.25, 0.8714], ["S", "2e", 0.1296, 0.25, 0.3771], ["S", "2e", 0.5877, 0.25, 0.3742]], "relaxed_in": "r²SCAN+rVV10", "starting_structure": "a calculated one from the Alexandria database"}, "values": {"conductivity_W_per_m_K": null}, "ground_state": {"method": "r²SCAN+rVV10", "program": "our DFT code", "energy_above_hull_meV_per_atom": 123, "magnetic_order": "none"}, "notes_on_the_results": {"notes": ["No conductivity was calculated, since the Boltzmann equation needs every phonon to be real.", "The imaginary modes weren't calculated again with more k-points, although too few can make one where the bands are steep.", "There are imaginary modes at 2 of the 8 wavevectors that were calculated. The lowest calculated mode is 69i cm⁻¹ at q = (0, 1/2, 1/2). It has 40% of its kinetic energy on Bi, 35% on Se and 25% on S. S moves furthest. So the crystal, as calculated, would distort at 0 K, unless zero-point motion prevents it. Heat can make such a structure stable, which harmonic phonons can't show.", "The remaining notes are on the crystal's structure and ground state.", "Started from a learned potential's guess instead, DFT relaxes the crystal into another form, with space group P2_1/m and 26.60 Å³ per atom, which is 33 meV per atom lower, and which the energy above the hull doesn't count.", "Spin–orbit coupling takes the ground state's density of states at the Fermi level from 0.27 to 0.33 per eV per atom."]}, "run_times": {"this_property": ["Our DFT code, r²SCAN+rVV10 single point, 120 runs: from 14 s (14 atoms, 128 k-points) to 2.0 min (28 atoms, 64 k-points) on 16 vCPUs, summing to 1.9 h.", "phonopy, phonon spectrum and thermal properties from given force constants (14 atoms): 2 s on 4 vCPUs (AMD EPYC).", "phonopy, phonon density of states from given force constants (14 atoms): 2 s on 4 vCPUs (AMD EPYC).", "Together these used 30 vCPU-hours."]}}